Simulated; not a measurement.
{"formula": "Rb2ThI5Br", "space_group": "I4mm", "property": "band gap", "method": {"name": "HSE06, without phonons or spin–orbit coupling, but for the values that name the coupling", "program": "dft", "known_error": "In our tests on 150 semiconductors to which it gave 1 to 4 eV, HSE06 missed the measured gap by 0.3 eV on average, and was up to about 1 eV too narrow in ionic ones."}, "notes": ["The change that spin–orbit coupling makes to the gap is from HSE06 made self-consistent with it.", "In our tests on 16 gaps under 4 eV, HSE06 with the coupling was 0.2 eV narrower than measured on average, and it can be 1 eV narrower in an ionic crystal."], "structure": {"cell": {"a": 8.425, "c": 11.38}, "sites": [["Rb", "4b", 0, 0.5, 0], ["Th", "2a", 0, 0, 0.2533], ["I", "2a", 0, 0, 0.9864], ["I", "8c", 0.243, 0.243, 0.7459], ["Br", "2a", 0, 0, 0.4996]], "relaxed_in": "r²SCAN+rVV10", "starting_structure": "a calculated one from the Alexandria database"}, "values": {"band_gap_eV": 3.78, "gap_type": "direct", "valence_top_at": "Γ", "conduction_bottom_at": "Γ", "least_direct_gap_eV": 3.78, "band_gap_with_spin_orbit_eV": 3.53, "least_direct_gap_with_spin_orbit_eV": 3.53}, "ground_state": {"method": "r²SCAN+rVV10", "program": "dft", "energy_above_hull_meV_per_atom": 33, "band_gap_eV": 3.37, "band_gap_with_spin_orbit_eV": 3.13, "magnetic_order": "none"}, "run_times": {"this_property": ["HSE06 single point with band energies, 2 runs (9 atoms): 14 s (2×2×2 k-mesh, bands at 1 k-point) and 23 s (16 k-points, bands at 2 k-points) on 16 vCPUs (Intel Xeon).", "HSE06+SOC single point with band energies (9 atoms, 2×2×2 k-mesh, bands at 1 k-point): 74 s on 16 vCPUs (Intel Xeon).", "Together these used 30 vCPU-minutes."]}}